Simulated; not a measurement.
{"formula": "In2Ga6Al", "space_group": "Cmmm", "property": "electric field gradients and quadrupole couplings", "method": {"name": "r²SCAN", "program": "dft", "known_error": "In our tests on 74 crystals, 83 quadrupole couplings of various elements lay typically 10% from the measured ones, and within 25% four times in five, though small ones can be far off."}, "notes": ["The gradients are for atoms at rest. Vzz is the tensor's principal value of largest size. A coupling is the size of eQVzz/h, for the isotope's tabulated quadrupole moment Q (Stone, IAEA, INDC(NDS)-0833, 2021). A site's number counts its element's sites in the structure's order.", "Spin–orbit coupling is left out, which can move the gradients at and beside In. In our tests it moved some heavy elements' by next to nothing, and Bi's in Bi₂Se₃ by over half."], "caution": "Some of these results are doubtful; see the notes after them.", "values": {"sites": {"In": {"Vzz_1e21_V_per_m2": -1.4, "asymmetry": 0.55, "isotope": "115In", "quadrupole_coupling_size_MHz": 26.1, "highest_NQR_line_MHz": 4.24}, "Ga1": {"Vzz_1e21_V_per_m2": -10.0, "asymmetry": 0.03, "isotope": "69Ga", "quadrupole_coupling_size_MHz": 41.5, "highest_NQR_line_MHz": 20.8}, "Ga2": {"Vzz_1e21_V_per_m2": -5.28, "asymmetry": 0.61, "isotope": "69Ga", "quadrupole_coupling_size_MHz": 21.8, "highest_NQR_line_MHz": 11.6}, "Al": {"Vzz_1e21_V_per_m2": 1.04, "asymmetry": 0.27, "Vzz_axis": "along c", "isotope": "27Al", "quadrupole_coupling_size_MHz": 3.7, "highest_NQR_line_MHz": 1.1}}}, "structure": {"cell": {"a": 6.661, "b": 16.777, "c": 3.301}, "sites": [["In", "4i", 0, 0.2216, 0], ["Ga", "4g", 0.1863, 0, 0], ["Ga", "8q", 0.2039, 0.3635, 0.5], ["Al", "2c", 0.5, 0, 0.5]], "relaxed_in": "r²SCAN", "starting_structure": "a calculated one from the Alexandria database"}, "ground_state": {"method": "r²SCAN", "program": "dft", "energy_above_hull_meV_per_atom": 119, "magnetic_order": "none"}, "notes_on_the_results": {"notes": ["By Löwdin's projections, Al's p orbital along the axis of Vzz holds 0.63 electrons, and the two across it 0.67 each on average. These counts move charge from anions to cations, so they compare only between sites with like neighbours, and to about 0.03 electron. In our tests an imbalance of under 0.2 electron followed the gradient poorly.", "At In, Ga1 and Ga2, a coarser mesh of k-points may change the gradient by up to a quarter, or by 0.04 × 10²¹ V/m² where it is small."]}, "run_times": {"this_property": ["r²SCAN single point with electric field gradients, 2 runs (9 atoms): 12 s (1,080 k-points) and 20 s (2,240 k-points) on 16 vCPUs (AMD EPYC).", "r²SCAN single point (9 atoms, 486 k-points): 36 s on 4 vCPUs (AMD EPYC).", "Together these used 11 vCPU-minutes."]}}